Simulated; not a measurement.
{"molecule": "AsHBr2", "what": "The cross section and rate for the ionisation of dibromoarsine by electrons, with its polarisability, in the gas", "formula": "HAsBr2", "about": "Each species is calculated as one molecule in vacuum, in its lowest form found. Molecules are chosen to fill series, and some have never been made.", "series": ["The ions of MHBr2, in the gas", "The ions of AsBr2X, in the gas", "The ions of AsHX2, in the gas", "The ions of AsH₃₋ₙBrₙ, in the gas", "The ions of AsHBrₙ, in the gas"], "method": {"structure": "The lowest form found of the neutral, a singlet, from starts that the learned potential OrbMol-v2 proposed. It was relaxed in ωB97X-D3(BJ), in PySCF.", "cross_section": "The binary-encounter-Bethe (BEB) model of Kim and Rudd (Phys. Rev. A 50, 3954), a formula with no fitted constant, on the binding and kinetic energies of Hartree–Fock orbitals from PySCF 2.15.1. Those are in def2-TZVP. The level with the largest share (94%) of the orbital that ωB97X-D3(BJ)'s ion lacks is moved to ωB97M-V's vertical ionisation energy, as is any that lies above that, and the others keep Hartree–Fock's energies, which are often too deep. The rates depend strongly on those levels, so they're rougher than the peak. It's the total over all the ions that a collision gives, but leaves out excitation followed by autoionisation. Orbitals of like energies are listed together. Atoms beyond Ne have that basis uncontracted, and SBKJC core potentials, after Huo and Kim (Chem. Phys. Lett. 319, 576). Ionisation from those cores is left out.", "on_G₀W₀'s_levels": "The same sum, on ωB97X-D3(BJ)'s orbitals in that basis, with their binding energies from PySCF's G₀W₀ (density-fitted, by analytic continuation), and with no level moved. Each estimates a band of the photoelectron spectrum, without spin–orbit coupling, though beyond about 20 eV a real band often breaks up into satellites. Levels that DFT puts deeper than 40 eV only keep DFT's energies, and are marked so. A level's make-up is Löwdin's, in the free atoms' orbitals.", "dipole_and_polarisability": "ωB97M-V without its VV10 term, in PySCF, with all electrons in x2c-TZVPPall and diffuse functions. The polarisability is the electronic part alone, from the dipole in small static fields."}, "checks_against_measurements": ["On 13 measured peak cross sections of main-group molecules (etchants, CO2 and halides of Si, Ga, Ge and Sn), BEB on Hartree–Fock's levels is off by a mean of 1.54 Å² (20.6%), and it misses the limits that were set beforehand (20% in values, 50% in their differences, and 85% of those with the right sign). Its mean signed error is -9.8%, and its largest is 3.71 Å². Its differences between related molecules are 38% off, and 10 of the 11 that are clearly not zero have the right sign. On those 13, BEB on G₀W₀'s levels is off by 22.7%, and misses the limits too. On 7 more (alcohols, oxides of nitrogen and C2H2), which are too few to judge, the two are off by 12.5% and 20.6%, or 16.1% and 19.5% with a rough value for SiMe4.", "The rates, and the cross sections away from the peak, aren't checked.", "On 240 measured photoelectron bands up to 20 eV, of 50 small closed-shell molecules with no metal (matched in order), G₀W₀ is off by a mean of 0.24 eV (1.6%) and at most 1.0 eV, which passes the limit of 3% that was set beforehand. On 58 measured first bands of closed shells, many with heavy atoms, G₀W₀ is off by a mean of 0.15 eV (1.3%) and at most 0.5 eV, which passes the limit of 3% that was set beforehand. Radicals' aren't checked.", "On 16 measured polarisabilities (of hydrides, halides, three metallocenes and OsO4), ωB97M-V is off by a mean of 0.31 Å³ (3.6%), which passes the limit of 6% that was set beforehand, as do its trends. It had no case like this one, so this counts as unchecked."], "vertical_ionisation_energy_eV": {"ωB97M-V": 9.96, "PBE0-D3(BJ)": 9.75, "r²SCAN-D4": 9.63, "B2GP-PLYP-D3(BJ)": 9.86, "CCSD(T)": 9.95}, "Hartree–Fock_orbitals_[binding_eV,kinetic_eV,electrons]": [[10.3, 18.1, 2, "moved to the ionisation energy"], [11.1, 19.2, 2], [11.6, 18.1, 4], [13.1, 15.0, 2], [13.8, 17.0, 2], [14.8, 14.7, 2], [22.1, 12.8, 2], [28.0, 13.4, 2], [29.1, 11.2, 2]], "BEB_cross_section_Å²": {"10 eV": 0.00742, "12 eV": 0.571, "15 eV": 2.49, "20 eV": 5.7, "30 eV": 9.38, "50 eV": 11.8, "70 eV": 11.9, "100 eV": 11.1, "200 eV": 8.2, "500 eV": 4.55, "1000 eV": 2.69}, "its_peak": {"eV": 60, "Å²": 12.0}, "BEB_rate_coefficient_for_Maxwellian_electrons_m³_per_s": {"kT = 2 eV": {"value": 3.7e-16, "with_the_methods'_highest_and_lowest_ionisation_energies": [3.7e-16, 4.1e-16]}, "kT = 3 eV": {"value": 3.1e-15, "with_the_methods'_highest_and_lowest_ionisation_energies": [3.1e-15, 3.3e-15]}, "kT = 5 eV": {"value": 2e-14, "with_the_methods'_highest_and_lowest_ionisation_energies": [2e-14, 2.1e-14]}, "kT = 10 eV": {"value": 9.6e-14, "with_the_methods'_highest_and_lowest_ionisation_energies": [9.6e-14, 9.8e-14]}}, "on_G₀W₀'s_levels": {"G₀W₀_levels_[binding_eV,kinetic_eV,electrons,make-up]": [[10.0, 18.6, 2, "60% Br 4p, 24% As 4p"], [10.6, 19.4, 2, "100% Br 4p"], [11.1, 18.3, 4, "95% Br 4p"], [12.4, 14.9, 2, "64% Br 4p, 30% As 4p"], [13.3, 17.1, 2, "68% Br 4p, 26% As 4p"], [14.0, 14.8, 2, "39% As 4p, 31% Br 4p"], [19.9, 13.2, 2, "50% As 4s, 22% Br 4s"], [24.2, 13.7, 2, "91% Br 4s"], [25.2, 11.2, 2, "72% Br 4s"]], "BEB_cross_section_Å²": {"12 eV": 0.814, "15 eV": 3.08, "20 eV": 6.48, "30 eV": 10.5, "50 eV": 13.0, "70 eV": 13.0, "100 eV": 12.0, "200 eV": 8.82, "500 eV": 4.87, "1000 eV": 2.87}, "its_peak": {"eV": 58, "Å²": 13.1}, "BEB_rate_coefficient_for_Maxwellian_electrons_m³_per_s": {"kT = 2 eV": 4.6e-16, "kT = 3 eV": 3.7e-15, "kT = 5 eV": 2.3e-14, "kT = 10 eV": 1.1e-13}, "agreement": "Its first level, at 10.02 eV, is within 1% of ωB97M-V's vertical ionisation energy without its spin–orbit shift. Its peak is 9% above that on Hartree–Fock's levels, and its rate at kT = 3 eV is 20% above theirs."}, "in_ωB97M-V": {"dipole_moment_D": 1.75, "mean_polarisability_Å³": 11.5}, "atoms_in_ωB97X-D3(BJ)_Å": "As 0.000 0.000 0.000; H 1.329 -0.673 -0.297; Br 0.965 2.081 0.351; Br -0.090 -0.799 2.176", "run_times": ["ωB97X-D3(BJ) relaxations of a neutral species, with its vibrations, and its single points in four functionals and with spin–orbit coupling, and its ions at that structure, its Hartree–Fock orbitals and its dipole in small fields, in PySCF (4 atoms): 400 s on 4 vCPUs (AMD EPYC).", "ωB97X-D3(BJ) single points of a neutral and its cation, with the neutral's Hartree–Fock orbitals and G0W0 levels, in PySCF (4 atoms): 49 s on 4 vCPUs (AMD EPYC)."]}